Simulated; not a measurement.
{"formula": "IrCu4Zn5", "space_group": "P4/mmm", "property": "orbital make-up of the electronic states", "method": {"name": "r²SCAN, with Löwdin's projections of the states", "program": "our DFT code", "known_error": "In our tests on 61 crystals, our DFT code and VASP agreed within 0.05 eV on a centre and 1 point on a share nine times in ten, but another choice of orbitals often changes a share by 10 to 60% of itself, and typically moves a centre by 0.1 eV, or by 0.3 for an early metal's d and 0.7 for a metal's p."}, "notes": ["Our DFT code projects the states on free atoms' orbitals, made orthogonal by Löwdin's method, and our own script averages over energy, so counts and shares are approximate.", "A shell's centre is the mean energy of the middle 80% of its filled states, over all its element's atoms, and its marks are the means around their 10% and 90% points. Its count includes its share of the bonds, so a formally empty shell has one too.", "In our tests against measurement (in arXiv:1505.05245 and arXiv:2007.11150), r²SCAN put the d states of Zn and Cd 1.6 to 3.2 eV too high.", "Energies are from the Fermi level, and states are counted down to −12 eV, or −17 for Zn 3d. A shell may have gaps between its marks, so its centre is a mean and needn't be a level. Weight in a distant band can pull a mark far out, and the centre too.", "Densities of states are of both spins, and are converged to about 5%, except beside narrow peaks and in dips. Those at the Fermi level are averaged over about 0.1 eV, so beside a steep edge they take in its tail.", "These states are calculated without spin–orbit coupling, which would split Ir 5d."], "caution": "Some of these results are doubtful; see the notes after them.", "structure": {"cell": {"a": 2.988, "c": 14.204}, "sites": [["Ir", "1a", 0, 0, 0], ["Cu", "2g", 0, 0, 0.204], ["Cu", "2g", 0, 0, 0.401], ["Zn", "1d", 0.5, 0.5, 0.5], ["Zn", "2h", 0.5, 0.5, 0.1049], ["Zn", "2h", 0.5, 0.5, 0.3034]], "relaxed_in": "r²SCAN", "starting_structure": "a calculated one from the Alexandria database"}, "values": {"filled_shells": {"Ir 5d": {"electrons_per_atom": 8.5, "centre_eV": -2.63, "lower_mark_eV": -5.9, "upper_mark_eV": -0.9}, "Cu 3d": {"electrons_per_atom": 9.8, "centre_eV": -3.42, "lower_mark_eV": -4.6, "upper_mark_eV": -2.6}, "Zn 3d": {"electrons_per_atom": 10.0, "centre_eV": -7.64, "lower_mark_eV": -8.1, "upper_mark_eV": -6.8}}, "states_at_the_fermi_level_per_eV_per_atom": 0.25, "mean_states_per_eV_per_atom_in_ranges_from_the_fermi_level": {"−1.5 to 0 eV": 0.43, "−0.3 to 0 eV": 0.24, "0 to 0.3 eV": 0.26, "0 to 1.5 eV": 0.22}, "shares_at_the_fermi_level_percent": {"Ir 5d": 17, "Cu 3d": 11, "Zn 3d": 2, "the rest": 71}, "states_at_the_fermi_level_per_eV_per_atom_of_its_element": {"Ir 5d": 0.42, "Cu 3d": 0.068, "Zn 3d": 0.01}}, "ground_state": {"method": "r²SCAN", "program": "our DFT code", "energy_above_hull_meV_per_atom": 37, "magnetic_order": "none"}, "notes_on_the_results": {"notes": ["Within 1.5 eV of the Fermi level the density of states, per eV and atom and averaged over about 0.1 eV, is highest (0.70) at −1.35 eV. Within 1.5 eV of the Fermi level it is lowest (0.17) at +1.25 eV.", "The rest of the states lies in shells that aren't named, such as most elements' outer s, or in no orbital, as between the atoms. At the Fermi level it is so large that the named shells are a poor description. Most metals' empty p shells aren't projected on, so their neighbours' counts and shares take in part of that weight."]}, "run_times": {"this_property": ["Our DFT code, r²SCAN single point with density of states (10 atoms, 432 k-points, 2,420-point k-mesh for the density of states): 19 s on 16 vCPUs (AMD EPYC)."]}}